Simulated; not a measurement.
{"formula": "TlAg2MoBr8", "space_group": "P-1", "property": "orbital make-up of the electronic states", "method": {"name": "r²SCAN+U+rVV10 (U = 2.7 eV on Mo), with Löwdin's projections of the states", "program": "our DFT code", "known_error": "In our tests on eleven compounds of Cr to Ni, VASP's U, which acts on other orbitals than our DFT code's, gave the d states 1 to 9 points more of the valence edge, in one made the lowest empty state another band's, and moved the d states' centre up by up to 0.4 eV and the anion's p down by up to 0.6 in the five where those were compared, while another choice of orbitals often changes a share by 10 to 60% of itself."}, "notes": ["Our DFT code projects the states on free atoms' orbitals, made orthogonal by Löwdin's method, and our own script averages over energy, so counts and shares are approximate.", "A shell's centre is the mean energy of the middle 80% of its filled states, over all its element's atoms, and its marks are the means around their 10% and 90% points. Its count includes its share of the bonds, so a formally empty shell has one too.", "Energies are from the valence-band top, and states are counted down to −12 eV, or −17 for Tl 6s, Tl 6p, Mo 4d and Br 4p. A shell may have gaps between its marks, so its centre is a mean and needn't be a level. Weight in a distant band can pull a mark far out, and the centre too.", "The U lowers the filled states of the shell that it acts on and raises the empty ones, so these figures depend on its size.", "The shares of the highest filled and the lowest empty state are means over any states that are degenerate with them. Those within 0.3 eV can differ, since a flatter band nearby can outweigh that state.", "The rest of the states lies in shells that aren't named, such as most elements' outer s, or in no orbital, as between the atoms. Most metals' empty p shells aren't projected on, so their neighbours' counts and shares take in part of that weight.", "These states are calculated without spin–orbit coupling, which would split Br 4p and Tl 6p.", "The remaining notes are on the crystal's structure and ground state.", "r²SCAN+U+rVV10 can choose the wrong magnetic order, or give one to a crystal that really has none."], "caution": "The crystal's structure or ground state is in some doubt; see the notes after the results.", "structure": {"cell": {"a": 6.981, "b": 6.574, "c": 7.999, "alpha": 72.05, "beta": 89.94, "gamma": 79}, "sites": [["Tl", "1a", 0, 0, 0], ["Ag", "2i", 0.498, 0.0065, 0.254], ["Mo", "1b", 0, 0, 0.5], ["Br", "2i", 0.1042, 0.2564, 0.2037], ["Br", "2i", 0.1094, 0.2493, 0.6696], ["Br", "2i", 0.3487, 0.7504, 0.5607], ["Br", "2i", 0.3605, 0.7516, 0.0645]], "relaxed_in": "r²SCAN+U+rVV10 (U = 2.7 eV on Mo)", "starting_structure": "a calculated one from the Alexandria database"}, "values": {"filled_shells": {"Tl 6s": {"electrons_per_atom": 1.2, "centre_eV": -6.66, "lower_mark_eV": -10.9, "upper_mark_eV": -4.7}, "Tl 6p": {"electrons_per_atom": 1.4, "centre_eV": null, "lower_mark_eV": null, "upper_mark_eV": -2.5}, "Ag 4d": {"electrons_per_atom": 9.9, "centre_eV": -2.18, "lower_mark_eV": -3.5, "upper_mark_eV": -0.6}, "Mo 4d": {"electrons_per_atom": 4.6, "centre_eV": -3.31, "lower_mark_eV": null, "upper_mark_eV": -1.3}, "Br 4p": {"electrons_per_atom": 5.3, "centre_eV": -2.73, "lower_mark_eV": -4.4, "upper_mark_eV": -0.8}}, "shares_within_0.3_eV_of_the_valence_band_top_percent": {"Br 4p": 61, "Ag 4d": 36, "Mo 4d": 2, "the rest": 1}, "shares_within_0.3_eV_of_the_conduction_band_bottom_percent": {"Br 4p": 53, "Tl 6s": 36, "Mo 4d": 5, "Ag 4d": 2, "the rest": 4}, "shares_of_the_highest_filled_state_percent": {"Br 4p": 64, "Ag 4d": 30, "Mo 4d": 5, "the rest": 1}, "shares_of_the_lowest_empty_state_percent": {"Br 4p": 50, "Tl 6s": 34, "Mo 4d": 6, "Ag 4d": 2, "the rest": 8}}, "ground_state": {"method": "r²SCAN+U+rVV10", "program": "our DFT code", "energy_above_hull_meV_per_atom": 9, "magnetic_order": "antiferromagnetic"}, "notes_on_the_results": {"notes": ["Part of Tl 6p lies far down, among the s bands, which pull its lower mark down to −15.2 eV, and can pull its centre too, which comes out at −7.26 eV, so neither is given as a value.", "Part of Mo 4d lies far down, among the s bands, which pull its lower mark down to −6.0 eV, so that isn't given as a value.", "The remaining notes are on the crystal's structure and ground state.", "The crystal's relaxation moved far from the starting structure.", "The gap in r²SCAN+U+rVV10 may be too narrow, but a U on Mo or W can also open a gap in a crystal that is really a metal."]}, "run_times": {"this_property": ["Our DFT code, r²SCAN+U+rVV10 single point with density of states (24 atoms, 45 k-points, 324-point k-mesh for the density of states, spin-polarised): 4.0 min on 16 vCPUs (Intel Xeon)."]}}